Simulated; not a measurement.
{"film": "amorphous In–Ga oxide (In:Ga = 1:2)", "defect": "two H in an oxygen vacancy", "series": "Pairs of H in oxygen vacancies in amorphous In–Ga oxide (In:Ga = 1:2), from site to site", "method": "Plane-wave PAW DFT in our DFT code, at the one k-point (¼, ¼, ¼) and at the film's own fixed lattice. r²SCAN found the structures, with the middle of a smooth cutoff at 330 eV in the searches and then at 540 eV. HSE06, DD-PBE0 and HISS are single points at those structures, at 510 eV. DD-PBE0 has 1/ε∞ = 0.284 of exact exchange, by the film's calculated ε∞, and HISS is a double range-separated hybrid. An even number of electrons was relaxed without spin, and then tested for a lower magnetic state in r²SCAN, but in the hybrids only at saddles with a narrow gap. \"HSE06, relaxed\" is no single point, but has each structure converged again in HSE06. At each charge DFT relaxed starting structures about the site, and for a full shell that stayed there a learned potential proposed more. The lowest form at the site was taken, which needn't be the lowest in the cell. Where hops were searched, it then settled, step by step, into any lower minimum that it reaches with its electrons kept, either over less than 0.2 eV or, if that minimum is no hop away, by a way no higher than its lowest hop. Values are for the settled form unless they say otherwise. At charge 0 only forms with both H on metals were searched, and others may lie lower. At +2, which was searched less widely, the pair is H₂, or one H on metal with a hydroxyl near it. A formation energy has the Fermi level at the conduction edge, counts O from ½O₂ and H from ½H₂ at rest, and has Kumagai and Oba's correction for a charge's images. A level (q/q′) is the Fermi level at which those charges tie. Levels are counted from the same method's conduction edge in the perfect cell, with its atoms at rest, so a negative one is in the gap and a positive one in the band. That edge is at Γ, from a 2×2×2 mesh. Electrons that spread over more than a quarter of the atoms are the band's, and give no value. Atoms' shares and charges, lengths and harmonic wavenumbers are r²SCAN's. A free energy adds the ideal gas and three modes for each atom that comes or goes, and no other change in the film's vibrations or edges. To see whether the glass itself had relaxed, each full shell's form was undone, with any missing O put back in the best of up to 25 holes. A form one hop away wasn't, and may include such a gain. It's the end of one of the lowest few hops, and others may end lower. In, Ga and Zn count as bonded to O within 2.65, 2.35 and 2.5 Å, and to H within 2.45, 2.2 and 2.25. A bond to O is broken or made if it passes that by 0.15 Å on both sides. Coordinates are in Å from the O, the vacant site, the H or the middle of two H.", "film's_making": "The film is modelled by 8 cubic, periodic and stoichiometric cells of 180 atoms, with no surface and no hydrogen of their own. A learned potential cooled each from a melt, at 10 K/ps from 1,900 to 700 K, at no pressure. r²SCAN relaxed the cells to zero pressure, though a cube keeps a shear stress of about 1 GPa, and aged them: it put a vacancy (neutral, and +2) or a proton at each O, or a hydride beside each metal atom, relaxed, undid that and relaxed again, and kept any form that was over 0.04 eV lower with no O–O or metal–metal bond. A wider search can still find lower ones. A sputtered or ALD film isn't made so, and its structure may differ.", "known_errors": "At 34 sites r²SCAN's search was repeated with twice the effort and another seed. Of their 60 forms, 49 kept their energy within 0.05 eV. Seven came out lower, by up to 0.4 eV (about 30% of r²SCAN's gap), and four higher, by up to 0.75. Forms in five compositions were relaxed again in cells eight times as large, in r²SCAN at the lower cutoff and with no new search. Some bare vacancies then gave their electrons to the band, and fell by 0.4 to 1.5 eV (30% of r²SCAN's gap or more), so the small cell can hold forms that a film wouldn't. They were all three neutral ones whose filled level lay within 0.3 eV of the conduction edge, three of 13 from there to 0.7, and seven of nine at +1 within 0.6, but none of 13 deeper forms. With electrons kept at the defect, 39 levels moved by 0.05 eV (root mean square; 4% of that gap), and 81 formation energies by 0.06, but 20 others, in which more than five atoms move over 0.5 Å, by 0.18 (15%). At the same structures, 16 r²SCAN levels differed in VASP by 0.04 eV, and 40 formation energies by 0.07 (root mean squares; 3 and 5% of the gap). From each method's conduction edge, 29 levels lay on average 0.57 eV higher in r²SCAN than in the RPA with G₀W₀'s edge, and 0.40 higher in HSE06 (19 and 14% of G₀W₀'s gap). DD-PBE0's and HISS's differed from the RPA's by 2 and 5% of it (root mean squares), though their gaps are 17% wider.", "lab_check": "We found no measured thermodynamic level or formation energy of this defect in an amorphous film, so those and their trends with composition are unchecked. HSE06's gap of amorphous InGaZnO₄ is 21% under measured ones, and DD-PBE0's and HISS's are 8 to 9% over.", "cell": {"atoms": "In24 Ga48 O108", "side_Å": 13.11, "film's_density_g/cm³": 5.82}, "site": "cell 7, site 105 (Ga3), an O that was chosen at random, apart from its cell's others", "that_O_in_the_perfect_film": {"its_metals_(and_how_many_O_each_has)": "Ga at 1.86 Å (5 O), Ga at 1.87 Å (4 O), Ga at 2.06 Å (5 O)", "Bader_charge_e": -1.33, "electron's_potential_energy_over_the_mean_at_O_eV": 0.11}, "cell's_gap_eV": {"r²SCAN": 1.77, "HSE06": 2.87, "DD-PBE0": 3.91, "HISS": 3.87, "HSE06, relaxed": 2.91}, "calculated_static_permittivity_in_the_correction": 12.8, "charges": [{"charge": "+2", "starting_structures": "31", "hydrogen_is": "one H on metal and a hydroxyl", "hydrogen": [{"nearest_O_Å": 2.595, "its_metals": "Ga at 1.57 Å (4 O)", "other_H_Å": 3.97, "Bader_charge_e": -0.43}, {"nearest_O_Å": 0.97, "next_O_Å": 2.18, "between_those_O_Å": 3.04, "nearest_O's_metals": "Ga at 1.96 Å (4 O), Ga at 2.23 Å (5 O), In at 2.38 Å (6 O)", "other_H_Å": 3.97, "Bader_charge_e": 0.58}], "from_the_chosen_site_Å": 2.18, "film's_change": {"furthest_move": "Ga by 0.85 Å", "move_over_0.5_Å": "1 Ga", "bonds_made": "2 Ga–O"}, "atoms_within_3.5_Å_xyz": "Ga -0.14 -0.45 0.11; O 0.49 1.07 -0.95; O -0.29 0.96 1.58; H -1.35 -1.34 0.58; H 1.35 1.34 -0.58; O 1.36 -1.58 0.53; O -0.16 -1.35 -1.77; Ga -1.72 1.94 0.95; O -2.95 0.83 0.12; In 0.64 0.17 -3.14; Ga 2.89 -0.74 1.18; O 3.35 0.68 0.00; In 1.72 -2.48 -1.67; In 1.28 2.14 2.38; O 2.30 0.25 2.57; O 2.42 -0.63 -2.40; Ga -0.34 2.97 -1.78", "H's_wavenumbers_cm⁻¹": [3658, 1862, 956, 775, 690, 643], "formation_energy_eV": {"r²SCAN": 2.77, "HSE06": 3.01, "DD-PBE0": 3.91, "HISS": 4.03, "HSE06, relaxed": 3.08}, "of_which_the_images'_correction_in_r²SCAN_eV": 0.36, "to_add_for_a_free_energy_eV": {"for its O, against 0.2 bar of O₂": {"100 °C": -0.39}, "for its H, against 0.05 bar of H₂": {"100 °C": 0.76}, "note": "Those two gases can't be in equilibrium together. In H₂, water sets a far lower potential for O, which wasn't calculated."}}, {"charge": "+1", "starting_structures": "2, of which 2 gave electrons to the conduction band", "no_form": "r²SCAN found none here, and the hybrids weren't tried."}, {"charge": "0", "starting_structures": "39", "hydrogen_is": "two H on metals", "hydrogen": [{"nearest_O_Å": 2.619, "its_metals": "Ga at 1.56 Å (4 O)", "other_H_Å": 2.289, "Bader_charge_e": -0.43}, {"nearest_O_Å": 2.406, "its_metals": "Ga at 1.59 Å (4 O)", "other_H_Å": 2.289, "Bader_charge_e": -0.43}], "from_the_chosen_site_Å": 0.78, "film's_change": {"furthest_move": "O by 0.84 Å", "move_over_0.5_Å": "3 O and 1 Ga", "bonds_broken": "1 In–O", "bonds_made": "1 In–O and 1 Ga–O"}, "atoms_within_3.5_Å_xyz": "H 0.88 0.35 0.64; H -0.88 -0.35 -0.64; Ga -0.64 -1.71 0.13; Ga -1.59 0.99 1.31; Ga 1.99 1.27 0.06; O -1.56 -0.83 1.62; O -0.92 2.37 0.20; O 1.96 0.16 -1.85; Ga 0.61 -0.80 -2.69; O 0.24 -2.35 -1.68; O 0.84 -2.52 1.17; O -0.59 1.40 2.84; O -0.68 0.31 -3.17; Ga 2.59 -1.62 1.35", "H's_wavenumbers_cm⁻¹": [1903, 1791, 935, 788, 698, 543], "formation_energy_eV": {"r²SCAN": 4.3, "HSE06": 4.22, "DD-PBE0": 4.23, "HISS": 4.42, "HSE06, relaxed": 4.21}, "a_lower_form_one_hop_away": {"hop": "H moves among the metals", "barrier_in_r²SCAN_eV": 0.7, "formation_energy_eV": {"r²SCAN": 4.11, "HSE06": 4.06, "DD-PBE0": 4.09, "HISS": 4.31, "HSE06, relaxed": 4.05}}, "to_add_for_a_free_energy_eV": {"for its O, against 0.2 bar of O₂": {"100 °C": -0.39}, "for its H, against 0.05 bar of H₂": {"100 °C": 0.64}, "note": "Those two gases can't be in equilibrium together. In H₂, water sets a far lower potential for O, which wasn't calculated."}}], "level_(+2/0)_from_the_conduction_edge_eV": {"r²SCAN": 0.77, "HSE06": 0.6, "DD-PBE0": 0.16, "HISS": 0.19, "HSE06, relaxed": 0.57}, "that_level_with_the_lower_forms_one_hop_away_eV": {"r²SCAN": 0.67, "HSE06": 0.53, "DD-PBE0": 0.09, "HISS": 0.14, "HSE06, relaxed": 0.49}, "stable_charge_at_the_conduction_edge,_before_any_hop": {"r²SCAN": "+2", "HSE06": "+2", "DD-PBE0": "+2", "HISS": "+2", "HSE06, relaxed": "+2"}, "those_methods_agree_on_it": true, "formation_energy_of_this_site's_vacancy_with_no_H,_before_any_settling_elsewhere,_by_charge_eV": {"+2": {"r²SCAN": 3.38, "HSE06": 3.52, "DD-PBE0": 4.42, "HISS": 4.55, "HSE06, relaxed": 3.56}, "0": {"r²SCAN": 4.05, "HSE06": 3.83, "DD-PBE0": 3.9, "HISS": 4.24, "HSE06, relaxed": 3.82}}, "energy_of_filling_it_from_H₂,_for_each_H,_with_electrons_at_the_conduction_edge_eV": {"from charge 0 to 0": {"r²SCAN": 0.12, "HSE06": 0.19, "DD-PBE0": 0.17, "HISS": 0.09, "HSE06, relaxed": 0.19}, "from charge +2 to 0": {"r²SCAN": 0.46, "HSE06": 0.35, "DD-PBE0": -0.1, "HISS": -0.07, "HSE06, relaxed": 0.32}}, "note_on_the_runs": "A run of rough relaxations has up to four, with the time of all and the steps of the longest.", "run_times": ["rough r²SCAN relaxations of a search, in our DFT code, 28 runs (180 to 181 atoms): 170 to 1,553 s each on 4 vCPUs (AMD EPYC, Intel Xeon).", "relaxations with a learned potential, and not DFT, 2 runs (181 atoms): 5 to 6 s each on one shared H100.", "r²SCAN relaxation and single point, in our DFT code, 2 runs (181 atoms): 182 to 188 s each on 8 vCPUs (AMD EPYC).", "single points in HSE06, DD-PBE0, HISS, with the search for lower states, in our DFT code, 2 runs (181 atoms): 41 to 55 s each on one H100.", "HSE06 relaxation and single point, in our DFT code, 2 runs (181 atoms): 24 to 29 s each on one H100.", "r²SCAN force constants by finite differences, in our DFT code, 3 runs (180 to 181 atoms): 553 to 897 s each on 8 vCPUs (Intel Xeon).", "the molecule O₂ in each method, in our DFT code (2 atoms): 44 s on one H200.", "the molecule H₂ in each method, in our DFT code (2 atoms): 43 s on one H200.", "rough r²SCAN relaxations of a search, in our DFT code (180 atoms): 8 s on one H200.", "r²SCAN relaxation and single point, in our DFT code (180 atoms): 14 s on one H200.", "single points in HSE06, DD-PBE0, HISS, with the search for lower states, in our DFT code (180 atoms): 48 s on one H200.", "HSE06 relaxation and single point, in our DFT code (180 atoms): 20 s on one H200.", "single points in r²SCAN, HSE06, DD-PBE0, HISS, with the search for lower states, in our DFT code (180 atoms): 136 s on one H200.", "single points in HSE06, with the search for lower states, in our DFT code (180 atoms): 41 s on one H200."]}